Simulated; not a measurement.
{"material": "amorphous Ga₀.₆Ti₀.₄O₁.₇ on GaN", "family": "amorphous insulators on GaN and silicon carbide", "design": {"channel": "GaN", "host": "Ga", "guest": "Ti", "share": 0.4, "nitrogen": 0}, "what": "one periodic stack of amorphous Ga₀.₆Ti₀.₄O₁.₇ and GaN(0001), with two interfaces", "formula": "Ga146Ti17H18N120O82", "method": "Quenched from the melt with the learned potential PET-MAD, and partly relaxed in r²SCAN with the channel's inner planes held. The barriers use this stack's line-up, HSE06 edges for the channel, and dielectric-dependent PBE0 edges for the vibrating glass. The channel is two mirrored halves, whose backs are capped with hydrogen and face each other across a gap.", "check_against_measurements": {"summary": "Barriers for holes were compared with 18 photoemission values from three groups, mostly of simple oxides on GaN. A change of insulator within one group's values was 0.63 eV off, against 1.03 eV for predicting no change, but among the metal oxides alone it was hardly better than predicting no change. Barriers for electrons failed the same check (1.6 eV off, no better than no change), and oxynitrides, the interface's own dipole and the other properties are unchecked.", "properties": {"barrier for holes": {"bar": "missed, with an error in a change of 0.63 eV, where 0.5 was allowed and predicting no change gives 1.03", "least_change_taken_as_resolved": "0.65 eV"}}, "failed": {"barrier for electrons": "an error in a change of 1.63 eV, against a bar of 0.50 and 1.60 for predicting no change"}}, "known_limit": "Against 12 measured cases on GaN and SiC, ten of this method's conduction edges were within about 0.8 eV, as often high as low. MgO's was about 3 eV too low, and that of an oxide of Al and Ti 1.5 eV too high. So a change in the barrier for electrons between insulators was no better than predicting none.", "caveats": ["By our own rule, a cell is partly crystallised if its cations' strongest Bragg peak is over half a perfect crystal's. Glassy ones have 0.15 to 0.4 of it, and some lie between.", "The hybrid's gaps of these glasses can miss those of real films by about 2 eV either way. Silica's is 9.9 eV against a measured 8.9 (Afanas'ev and Stesmans, 2000), and MgO's barriers on GaN are 2.3 eV for holes and 0.1 for electrons, against a measured 1.2 and 2.8 (Supardan and colleagues, 2019)."], "against_photoemission": "This very pair wasn't compared. In the check's Ga₂O₃ on GaN, the insulator's conduction edge over the channel's valence edge is 0.38 eV below one group's measured value, and the barrier for holes is within 0.1 eV of one group's measured value. This design may miss by another amount.", "quench_ps": 14.1, "partly_crystallised": false, "strongest_bragg_peak_of_the_cations": 0.222, "barriers_ev": {"electrons": 1.687, "holes": 0.724}, "r2scan_gap_at_one_k_point_ev": 2.014, "largest_force_left_ev_angstrom": 0.093, "structure_from_learned_potential": {"lattice_angstrom": [[9.567, 5.524, 0.0], [-9.567, 5.524, 0.0], [0.0, 0.0, 45.999]], "sites_fractional": [["Ga", 0.9939, 0.4967, 0.6103], ["Ga", 0.1657, 0.8359, 0.6085], ["Ga", 0.9994, 0.0034, 0.6087], ["Ga", 0.1641, 0.3301, 0.6107], ["Ga", 0.3303, 0.6649, 0.6129], ["Ga", 0.3359, 0.1662, 0.6089], ["Ga", 0.5014, 0.4965, 0.6105], ["Ga", 0.6647, 0.8301, 0.6084], ["Ga", 0.5019, 0.9982, 0.6091], ["Ga", 0.6628, 0.3306, 0.6109], ["Ga", 0.8323, 0.668, 0.6098], ["Ga", 0.8281, 0.1634, 0.6088], ["N", 0.1636, 0.6649, 0.5974], ["N", 0.3353, 0.9985, 0.5953], ["N", 0.1683, 0.1674, 0.596], ["N", 0.3326, 0.4988, 0.598], ["N", 0.4954, 0.8276, 0.5963], ["N", 0.5004, 0.3329, 0.5952], ["N", 0.6652, 0.6644, 0.5956], ["N", 0.831, 0.9986, 0.5954], ["N", 0.6643, 0.1657, 0.5952], ["N", 0.8303, 0.5002, 0.5967], ["N", 0.9978, 0.8348, 0.5956], ["N", 0.9976, 0.331, 0.5961], ["Ga", 0.1666, 0.6661, 0.5542], ["Ga", 0.334, 0.0001, 0.5532], ["Ga", 0.1673, 0.1672, 0.5535], ["Ga", 0.3336, 0.5002, 0.5546], ["Ga", 0.4987, 0.8321, 0.5537], ["Ga", 0.5006, 0.3337, 0.5534], ["Ga", 0.6664, 0.6659, 0.5534], ["Ga", 0.833, 0.9999, 0.5531], ["Ga", 0.6662, 0.1668, 0.5532], ["Ga", 0.8327, 0.4998, 0.5539], ["Ga", 0.9995, 0.8333, 0.5533], ["Ga", 0.9999, 0.3331, 0.5537], ["N", 0.0, 0.5, 0.5396], ["N", 0.1667, 0.8333, 0.5396], ["N", 0.0, 0.0, 0.5396], ["N", 0.1667, 0.3333, 0.5396], ["N", 0.3333, 0.6667, 0.5396], ["N", 0.3333, 0.1667, 0.5396], ["N", 0.5, 0.5, 0.5396], ["N", 0.6667, 0.8333, 0.5396], ["N", 0.5, 0.0, 0.5396], ["N", 0.6667, 0.3333, 0.5396], ["N", 0.8333, 0.6667, 0.5396], ["N", 0.8333, 0.1667, 0.5396], ["Ga", 0.0, 0.5, 0.497], ["Ga", 0.1667, 0.8333, 0.497], ["Ga", 0.0, 0.0, 0.497], ["Ga", 0.1667, 0.3333, 0.497], ["Ga", 0.3333, 0.6667, 0.497], ["Ga", 0.3333, 0.1667, 0.497], ["Ga", 0.5, 0.5, 0.497], ["Ga", 0.6667, 0.8333, 0.497], ["Ga", 0.5, 0.0, 0.497], ["Ga", 0.6667, 0.3333, 0.497], ["Ga", 0.8333, 0.6667, 0.497], ["Ga", 0.8333, 0.1667, 0.497], ["N", 0.1667, 0.6667, 0.4831], ["N", 0.3333, 1.0, 0.4831], ["N", 0.1667, 0.1667, 0.4831], ["N", 0.3333, 0.5, 0.4831], ["N", 0.5, 0.8333, 0.4831], ["N", 0.5, 0.3333, 0.4831], ["N", 0.6667, 0.6667, 0.4831], ["N", 0.8333, 1.0, 0.4831], ["N", 0.6667, 0.1667, 0.4831], ["N", 0.8333, 0.5, 0.4831], ["N", 0.0, 0.8333, 0.4831], ["N", 1.0, 0.3333, 0.4831], ["Ga", 0.1667, 0.6667, 0.4406], ["Ga", 0.3333, 1.0, 0.4406], ["Ga", 0.1667, 0.1667, 0.4406], ["Ga", 0.3333, 0.5, 0.4406], ["Ga", 0.5, 0.8333, 0.4406], ["Ga", 0.5, 0.3333, 0.4406], ["Ga", 0.6667, 0.6667, 0.4406], ["Ga", 0.8333, 1.0, 0.4406], ["Ga", 0.6667, 0.1667, 0.4406], ["Ga", 0.8333, 0.5, 0.4406], ["Ga", 0.0, 0.8333, 0.4406], ["Ga", 1.0, 0.3333, 0.4406], ["N", 0.0, 0.5, 0.4267], ["N", 0.1667, 0.8333, 0.4267], ["N", 0.0, 0.0, 0.4267], ["N", 0.1667, 0.3333, 0.4267], ["N", 0.3333, 0.6667, 0.4267], ["N", 0.3333, 0.1667, 0.4267], ["N", 0.5, 0.5, 0.4267], ["N", 0.6667, 0.8333, 0.4267], ["N", 0.5, 0.0, 0.4267], ["N", 0.6667, 0.3333, 0.4267], ["N", 0.8333, 0.6667, 0.4267], ["N", 0.8333, 0.1667, 0.4267], ["Ga", 0.0, 0.5, 0.3841], ["Ga", 0.1667, 0.8333, 0.3841], ["Ga", 0.0, 0.0, 0.3841], ["Ga", 0.1667, 0.3333, 0.3841], ["Ga", 0.3333, 0.6667, 0.3841], ["Ga", 0.3333, 0.1667, 0.3841], ["Ga", 0.5, 0.5, 0.3841], ["Ga", 0.6667, 0.8333, 0.3841], ["Ga", 0.5, 0.0, 0.3841], ["Ga", 0.6667, 0.3333, 0.3841], ["Ga", 0.8333, 0.6667, 0.3841], ["Ga", 0.8333, 0.1667, 0.3841], ["N", 0.1667, 0.6667, 0.3702], ["N", 0.3333, 1.0, 0.3702], ["N", 0.1667, 0.1667, 0.3702], ["N", 0.3333, 0.5, 0.3702], ["N", 0.5, 0.8333, 0.3702], ["N", 0.5, 0.3333, 0.3702], ["N", 0.6667, 0.6667, 0.3702], ["N", 0.8333, 1.0, 0.3702], ["N", 0.6667, 0.1667, 0.3702], ["N", 0.8333, 0.5, 0.3702], ["N", 0.0, 0.8333, 0.3702], ["N", 1.0, 0.3333, 0.3702], ["H", 0.3333, 1.0, 0.348], ["H", 0.1667, 0.1667, 0.348], ["H", 0.3333, 0.5, 0.348], ["H", 0.5, 0.8333, 0.348], ["H", 0.6667, 0.6667, 0.348], ["H", 0.6667, 0.1667, 0.348], ["H", 0.8333, 0.5, 0.348], ["H", 0.0, 0.8333, 0.348], ["H", 1.0, 0.3333, 0.348], ["Ga", 0.9964, 0.4989, 0.0005], ["Ga", 0.1705, 0.8332, 0.0021], ["Ga", 0.0003, 0.992, 0.001], ["Ga", 0.1637, 0.3286, 0.0015], ["Ga", 0.3292, 0.6613, 0.9998], ["Ga", 0.3368, 0.1676, 0.9998], ["Ga", 0.5003, 0.4987, 0.001], ["Ga", 0.663, 0.835, 0.9981], ["Ga", 0.4996, 0.0029, 0.0012], ["Ga", 0.6672, 0.3361, 0.9994], ["Ga", 0.8356, 0.6658, 0.9988], ["Ga", 0.8318, 0.1642, 0.9993], ["N", 0.1665, 0.6642, 0.0141], ["N", 0.334, 0.0015, 0.015], ["N", 0.1665, 0.1627, 0.0137], ["N", 0.3313, 0.4966, 0.0143], ["N", 0.4956, 0.831, 0.0134], ["N", 0.5011, 0.3339, 0.0145], ["N", 0.6688, 0.6703, 0.0124], ["N", 0.8325, 0.9964, 0.0132], ["N", 0.6694, 0.1699, 0.0136], ["N", 0.8323, 0.5003, 0.0144], ["N", 0.001, 0.8293, 0.0147], ["N", 0.9965, 0.3306, 0.0142], ["Ga", 0.1668, 0.666, 0.0566], ["Ga", 0.3337, 0.0007, 0.0569], ["Ga", 0.1671, 0.1661, 0.0564], ["Ga", 0.3332, 0.4997, 0.0566], ["Ga", 0.4995, 0.8328, 0.0561], ["Ga", 0.5004, 0.3333, 0.0565], ["Ga", 0.6677, 0.6678, 0.0556], ["Ga", 0.8329, 0.9994, 0.056], ["Ga", 0.6677, 0.168, 0.0562], ["Ga", 0.8331, 0.5001, 0.0564], ["Ga", 0.9997, 0.8324, 0.0568], ["Ga", 0.9991, 0.3328, 0.0565], ["N", 0.0, 0.5, 0.0704], ["N", 0.1667, 0.8333, 0.0704], ["N", 0.0, 0.0, 0.0704], ["N", 0.1667, 0.3333, 0.0704], ["N", 0.3333, 0.6667, 0.0704], ["N", 0.3333, 0.1667, 0.0704], ["N", 0.5, 0.5, 0.0704], ["N", 0.6667, 0.8333, 0.0704], ["N", 0.5, 0.0, 0.0704], ["N", 0.6667, 0.3333, 0.0704], ["N", 0.8333, 0.6667, 0.0704], ["N", 0.8333, 0.1667, 0.0704], ["Ga", 0.0, 0.5, 0.1129], ["Ga", 0.1667, 0.8333, 0.1129], ["Ga", 0.0, 0.0, 0.1129], ["Ga", 0.1667, 0.3333, 0.1129], ["Ga", 0.3333, 0.6667, 0.1129], ["Ga", 0.3333, 0.1667, 0.1129], ["Ga", 0.5, 0.5, 0.1129], ["Ga", 0.6667, 0.8333, 0.1129], ["Ga", 0.5, 0.0, 0.1129], ["Ga", 0.6667, 0.3333, 0.1129], ["Ga", 0.8333, 0.6667, 0.1129], ["Ga", 0.8333, 0.1667, 0.1129], ["N", 0.1667, 0.6667, 0.1268], ["N", 0.3333, 1.0, 0.1268], ["N", 0.1667, 0.1667, 0.1268], ["N", 0.3333, 0.5, 0.1268], ["N", 0.5, 0.8333, 0.1268], ["N", 0.5, 0.3333, 0.1268], ["N", 0.6667, 0.6667, 0.1268], ["N", 0.8333, 1.0, 0.1268], ["N", 0.6667, 0.1667, 0.1268], ["N", 0.8333, 0.5, 0.1268], ["N", 0.0, 0.8333, 0.1268], ["N", 1.0, 0.3333, 0.1268], ["Ga", 0.1667, 0.6667, 0.1694], ["Ga", 0.3333, 1.0, 0.1694], ["Ga", 0.1667, 0.1667, 0.1694], ["Ga", 0.3333, 0.5, 0.1694], ["Ga", 0.5, 0.8333, 0.1694], ["Ga", 0.5, 0.3333, 0.1694], ["Ga", 0.6667, 0.6667, 0.1694], ["Ga", 0.8333, 1.0, 0.1694], ["Ga", 0.6667, 0.1667, 0.1694], ["Ga", 0.8333, 0.5, 0.1694], ["Ga", 0.0, 0.8333, 0.1694], ["Ga", 1.0, 0.3333, 0.1694], ["N", 0.0, 0.5, 0.1833], ["N", 0.1667, 0.8333, 0.1833], ["N", 0.0, 0.0, 0.1833], ["N", 0.1667, 0.3333, 0.1833], ["N", 0.3333, 0.6667, 0.1833], ["N", 0.3333, 0.1667, 0.1833], ["N", 0.5, 0.5, 0.1833], ["N", 0.6667, 0.8333, 0.1833], ["N", 0.5, 0.0, 0.1833], ["N", 0.6667, 0.3333, 0.1833], ["N", 0.8333, 0.6667, 0.1833], ["N", 0.8333, 0.1667, 0.1833], ["Ga", 0.0, 0.5, 0.2258], ["Ga", 0.1667, 0.8333, 0.2258], ["Ga", 0.0, 0.0, 0.2258], ["Ga", 0.1667, 0.3333, 0.2258], ["Ga", 0.3333, 0.6667, 0.2258], ["Ga", 0.3333, 0.1667, 0.2258], ["Ga", 0.5, 0.5, 0.2258], ["Ga", 0.6667, 0.8333, 0.2258], ["Ga", 0.5, 0.0, 0.2258], ["Ga", 0.6667, 0.3333, 0.2258], ["Ga", 0.8333, 0.6667, 0.2258], ["Ga", 0.8333, 0.1667, 0.2258], ["N", 0.1667, 0.6667, 0.2398], ["N", 0.3333, 1.0, 0.2398], ["N", 0.1667, 0.1667, 0.2398], ["N", 0.3333, 0.5, 0.2398], ["N", 0.5, 0.8333, 0.2398], ["N", 0.5, 0.3333, 0.2398], ["N", 0.6667, 0.6667, 0.2398], ["N", 0.8333, 1.0, 0.2398], ["N", 0.6667, 0.1667, 0.2398], ["N", 0.8333, 0.5, 0.2398], ["N", 0.0, 0.8333, 0.2398], ["N", 1.0, 0.3333, 0.2398], ["H", 0.3333, 1.0, 0.2619], ["H", 0.1667, 0.1667, 0.2619], ["H", 0.3333, 0.5, 0.2619], ["H", 0.5, 0.8333, 0.2619], ["H", 0.6667, 0.6667, 0.2619], ["H", 0.6667, 0.1667, 0.2619], ["H", 0.8333, 0.5, 0.2619], ["H", 0.0, 0.8333, 0.2619], ["H", 1.0, 0.3333, 0.2619], ["O", 0.0675, 0.1155, 0.7728], ["Ga", 0.3442, 0.7391, 0.6899], ["O", 0.3778, 0.6508, 0.8038], ["O", 0.8742, 0.4857, 0.856], ["O", 0.8219, 0.1224, 0.959], ["Ti", 0.5735, 0.3651, 0.7887], ["Ga", 0.8124, 0.3093, 0.668], ["O", 0.4632, 0.1919, 0.9102], ["O", 0.3722, 0.0565, 0.8582], ["O", 0.0028, 0.9783, 0.9598], ["Ga", 0.69, 0.1397, 0.7789], ["Ga", 0.4284, 0.8131, 0.7795], ["Ti", 0.3654, 0.0306, 0.9327], ["O", 0.809, 0.8506, 0.7476], ["O", 0.9149, 0.5043, 0.7264], ["Ga", 0.0315, 0.2563, 0.7845], ["Ga", 0.6534, 0.9655, 0.6693], ["O", 0.3683, 0.1703, 0.6479], ["Ga", 0.2502, 0.1321, 0.7785], ["O", 0.1931, 0.5729, 0.7041], ["Ti", 0.816, 0.5039, 0.9334], ["O", 0.4797, 0.4689, 0.803], ["O", 0.803, 0.6997, 0.8053], ["O", 0.2962, 0.6392, 0.6533], ["O", 0.5339, 0.8508, 0.7003], ["O", 0.979, 0.3075, 0.6903], ["O", 0.137, 0.3176, 0.651], ["O", 0.0007, 0.8797, 0.7028], ["O", 0.6461, 0.1774, 0.8519], ["O", 0.9749, 0.4692, 0.6506], ["Ga", 0.2594, 0.3045, 0.7278], ["O", 0.3123, 0.6197, 0.9588], ["O", 0.0018, 0.0185, 0.6497], ["O", 0.9884, 0.742, 0.8503], ["O", 0.919, 0.2756, 0.8615], ["O", 0.2443, 0.4492, 0.7467], ["O", 0.8763, 0.6768, 0.9594], ["Ti", 0.3835, 0.0017, 0.8202], ["O", 0.9749, 0.3101, 0.7504], ["Ga", 0.1365, 0.4752, 0.9448], ["Ga", 0.6314, 0.9982, 0.9387], ["O", 0.206, 0.3714, 0.8044], ["O", 0.2165, 0.9728, 0.7992], ["O", 0.2858, 0.8673, 0.6943], ["Ga", 0.0833, 0.5104, 0.7391], ["O", 0.1845, 0.6458, 0.8636], ["Ti", 0.7992, 0.3072, 0.8366], ["O", 0.378, 0.5457, 0.8561], ["O", 0.365, 0.3503, 0.6952], ["O", 0.6551, 0.4913, 0.9135], ["Ga", 0.0062, 0.8584, 0.6643], ["Ga", 0.3779, 0.2105, 0.8758], ["O", 0.8207, 0.0358, 0.6952], ["Ga", 0.4925, 0.3485, 0.9381], ["Ti", 0.3653, 0.5125, 0.7778], ["Ti", 0.49, 0.321, 0.6778], ["O", 0.4484, 0.9442, 0.9124], ["O", 0.008, 0.8021, 0.7597], ["Ga", 0.3416, 0.9933, 0.7253], ["O", 0.8526, 0.2331, 0.8031], ["Ga", 0.6655, 0.666, 0.667], ["O", 0.5098, 0.0298, 0.9619], ["O", 0.8479, 0.3815, 0.9128], ["Ga", 0.8126, 0.7019, 0.7662], ["Ti", 0.8918, 0.2506, 0.8985], ["O", 0.124, 0.6142, 0.7716], ["Ga", 0.3392, 0.7035, 0.8407], ["Ti", 0.3454, 0.3992, 0.8359], ["Ti", 0.8095, 0.6132, 0.8364], ["Ti", 0.0042, 0.1571, 0.6764], ["Ga", 0.1611, 0.7945, 0.7778], ["O", 0.5417, 0.4947, 0.6496], ["O", 0.112, 0.4199, 0.907], ["O", 0.4363, 0.1358, 0.6982], ["Ti", 0.014, 0.9524, 0.7374], ["O", 0.6457, 0.2684, 0.7626], ["O", 0.1677, 0.8806, 0.6475], ["O", 0.4713, 0.8855, 0.8489], ["O", 0.65, 0.6732, 0.7047], ["O", 0.714, 0.4146, 0.8148], ["O", 0.5334, 0.9987, 0.7958], ["Ga", 0.5355, 0.0201, 0.8766], ["O", 0.7126, 0.0826, 0.9031], ["O", 0.4365, 0.1948, 0.8028], ["O", 0.7369, 0.243, 0.7066], ["O", 0.7016, 0.6421, 0.8622], ["O", 0.4975, 0.7143, 0.7571], ["O", 0.6744, 0.3786, 0.9601], ["O", 0.6163, 0.8313, 0.9577], ["O", 0.6905, 0.5157, 0.7582], ["O", 0.1863, 0.9675, 0.9155], ["O", 0.2167, 0.0412, 0.7411], ["O", 0.802, 0.1433, 0.6492], ["Ti", 0.5555, 0.5404, 0.8853], ["O", 0.1275, 0.3081, 0.9615], ["Ga", 0.1294, 0.4725, 0.6693], ["O", 0.3332, 0.8739, 0.754], ["Ga", 0.9896, 0.1295, 0.9469], ["O", 0.8425, 0.7067, 0.6501], ["O", 0.0063, 0.1587, 0.9081], ["O", 0.728, 0.0542, 0.7492], ["O", 0.4884, 0.3809, 0.8572], ["O", 0.2242, 0.2415, 0.8618], ["Ga", 0.6331, 0.794, 0.728], ["Ga", 0.3556, 0.0095, 0.6656], ["Ga", 0.4859, 0.6501, 0.9434], ["O", 0.6654, 0.3162, 0.6505], ["O", 0.1914, 0.8553, 0.9619], ["O", 0.3677, 0.3624, 0.9095], ["O", 0.3625, 0.3099, 0.7605], ["O", 0.997, 0.4983, 0.9606], ["O", 0.0857, 0.1589, 0.7115], ["O", 0.5245, 0.6616, 0.9057], ["Ga", 0.1891, 0.3092, 0.8965], ["O", 0.4966, 0.5021, 0.9609], ["O", 0.6572, 0.8198, 0.6487], ["Ti", 0.0277, 0.6371, 0.8733], ["O", 0.498, 0.9776, 0.6498], ["Ti", 0.8446, 0.1789, 0.7229], ["Ti", 0.0511, 0.8352, 0.9384], ["Ti", 0.7344, 0.407, 0.731], ["O", 0.643, 0.4222, 0.7002], ["O", 0.3691, 0.1804, 0.9603], ["O", 0.2831, 0.8079, 0.811], ["O", 0.9878, 0.6767, 0.9126]]}, "structure_after_r2scan": {"lattice_angstrom": [[9.567, 5.524, 0.0], [-9.567, 5.524, 0.0], [0.0, 0.0, 45.999]], "sites_fractional": [["Ga", 0.9967, 0.4999, 0.6102], ["Ga", 0.1681, 0.839, 0.6087], ["Ga", 0.0012, 0.0066, 0.6091], ["Ga", 0.1664, 0.3333, 0.6108], ["Ga", 0.3329, 0.668, 0.6128], ["Ga", 0.3378, 0.169, 0.6089], ["Ga", 0.5038, 0.4998, 0.6104], ["Ga", 0.6671, 0.8334, 0.6084], ["Ga", 0.5036, 0.0008, 0.6092], ["Ga", 0.6649, 0.3334, 0.6109], ["Ga", 0.8351, 0.671, 0.6096], ["Ga", 0.8302, 0.1671, 0.6089], ["N", 0.1661, 0.6681, 0.5974], ["N", 0.3373, 0.0014, 0.5953], ["N", 0.17, 0.17, 0.5961], ["N", 0.3347, 0.5018, 0.598], ["N", 0.4976, 0.8304, 0.5962], ["N", 0.5024, 0.3357, 0.5952], ["N", 0.6679, 0.6678, 0.5956], ["N", 0.8333, 0.0022, 0.5955], ["N", 0.666, 0.1683, 0.5952], ["N", 0.8326, 0.5028, 0.5966], ["N", 0.0005, 0.8383, 0.5956], ["N", 0.9996, 0.3338, 0.5961], ["Ga", 0.1669, 0.6666, 0.5543], ["Ga", 0.3343, 0.0004, 0.5533], ["Ga", 0.1674, 0.1676, 0.5536], ["Ga", 0.3338, 0.5005, 0.5546], ["Ga", 0.4989, 0.8324, 0.5538], ["Ga", 0.5009, 0.334, 0.5535], ["Ga", 0.6667, 0.6664, 0.5534], ["Ga", 0.8334, 0.0005, 0.5532], ["Ga", 0.6664, 0.1671, 0.5533], ["Ga", 0.8329, 0.5001, 0.554], ["Ga", 0.9998, 0.8339, 0.5534], ["Ga", 0.0, 0.3333, 0.5537], ["N", 0.0, 0.5, 0.5396], ["N", 0.1667, 0.8333, 0.5396], ["N", 0.0, 0.0, 0.5396], ["N", 0.1667, 0.3333, 0.5396], ["N", 0.3333, 0.6667, 0.5396], ["N", 0.3333, 0.1667, 0.5396], ["N", 0.5, 0.5, 0.5396], ["N", 0.6667, 0.8333, 0.5396], ["N", 0.5, 0.0, 0.5396], ["N", 0.6667, 0.3333, 0.5396], ["N", 0.8333, 0.6667, 0.5396], ["N", 0.8333, 0.1667, 0.5396], ["Ga", 0.0, 0.5, 0.497], ["Ga", 0.1667, 0.8333, 0.497], ["Ga", 0.0, 0.0, 0.497], ["Ga", 0.1667, 0.3333, 0.497], ["Ga", 0.3333, 0.6667, 0.497], ["Ga", 0.3333, 0.1667, 0.497], ["Ga", 0.5, 0.5, 0.497], ["Ga", 0.6667, 0.8333, 0.497], ["Ga", 0.5, 0.0, 0.497], ["Ga", 0.6667, 0.3333, 0.497], ["Ga", 0.8333, 0.6667, 0.497], ["Ga", 0.8333, 0.1667, 0.497], ["N", 0.1667, 0.6667, 0.4831], ["N", 0.3333, 1.0, 0.4831], ["N", 0.1667, 0.1667, 0.4831], ["N", 0.3333, 0.5, 0.4831], ["N", 0.5, 0.8333, 0.4831], ["N", 0.5, 0.3333, 0.4831], ["N", 0.6667, 0.6667, 0.4831], ["N", 0.8333, 1.0, 0.4831], ["N", 0.6667, 0.1667, 0.4831], ["N", 0.8333, 0.5, 0.4831], ["N", 0.0, 0.8333, 0.4831], ["N", 1.0, 0.3333, 0.4831], ["Ga", 0.1667, 0.6667, 0.4406], ["Ga", 0.3333, 1.0, 0.4406], ["Ga", 0.1667, 0.1667, 0.4406], ["Ga", 0.3333, 0.5, 0.4406], ["Ga", 0.5, 0.8333, 0.4406], ["Ga", 0.5, 0.3333, 0.4406], ["Ga", 0.6667, 0.6667, 0.4406], ["Ga", 0.8333, 1.0, 0.4406], ["Ga", 0.6667, 0.1667, 0.4406], ["Ga", 0.8333, 0.5, 0.4406], ["Ga", 0.0, 0.8333, 0.4406], ["Ga", 1.0, 0.3333, 0.4406], ["N", 0.0, 0.5, 0.4267], ["N", 0.1667, 0.8333, 0.4267], ["N", 0.0, 0.0, 0.4267], ["N", 0.1667, 0.3333, 0.4267], ["N", 0.3333, 0.6667, 0.4267], ["N", 0.3333, 0.1667, 0.4267], ["N", 0.5, 0.5, 0.4267], ["N", 0.6667, 0.8333, 0.4267], ["N", 0.5, 0.0, 0.4267], ["N", 0.6667, 0.3333, 0.4267], ["N", 0.8333, 0.6667, 0.4267], ["N", 0.8333, 0.1667, 0.4267], ["Ga", 0.0, 0.5, 0.3841], ["Ga", 0.1667, 0.8333, 0.3841], ["Ga", 0.0, 0.0, 0.3841], ["Ga", 0.1667, 0.3333, 0.3841], ["Ga", 0.3333, 0.6667, 0.3841], ["Ga", 0.3333, 0.1667, 0.3841], ["Ga", 0.5, 0.5, 0.3841], ["Ga", 0.6667, 0.8333, 0.3841], ["Ga", 0.5, 0.0, 0.3841], ["Ga", 0.6667, 0.3333, 0.3841], ["Ga", 0.8333, 0.6667, 0.3841], ["Ga", 0.8333, 0.1667, 0.3841], ["N", 0.1667, 0.6667, 0.3702], ["N", 0.3333, 1.0, 0.3702], ["N", 0.1667, 0.1667, 0.3702], ["N", 0.3333, 0.5, 0.3702], ["N", 0.5, 0.8333, 0.3702], ["N", 0.5, 0.3333, 0.3702], ["N", 0.6667, 0.6667, 0.3702], ["N", 0.8333, 1.0, 0.3702], ["N", 0.6667, 0.1667, 0.3702], ["N", 0.8333, 0.5, 0.3702], ["N", 0.0, 0.8333, 0.3702], ["N", 1.0, 0.3333, 0.3702], ["H", 0.3333, 1.0, 0.348], ["H", 0.1667, 0.1667, 0.348], ["H", 0.3333, 0.5, 0.348], ["H", 0.5, 0.8333, 0.348], ["H", 0.6667, 0.6667, 0.348], ["H", 0.6667, 0.1667, 0.348], ["H", 0.8333, 0.5, 0.348], ["H", 0.0, 0.8333, 0.348], ["H", 1.0, 0.3333, 0.348], ["Ga", 0.9963, 0.4991, 0.0007], ["Ga", 0.1704, 0.8334, 0.002], ["Ga", 0.0, 0.9926, 0.0007], ["Ga", 0.1634, 0.3285, 0.0012], ["Ga", 0.3294, 0.6616, 0.9996], ["Ga", 0.3369, 0.1666, 1.0], ["Ga", 0.4995, 0.4974, 0.0006], ["Ga", 0.6624, 0.8343, 0.9977], ["Ga", 0.4994, 0.0025, 0.0011], ["Ga", 0.6675, 0.3364, 0.9996], ["Ga", 0.8363, 0.6665, 0.9991], ["Ga", 0.8308, 0.1634, 0.9991], ["N", 0.1667, 0.6644, 0.014], ["N", 0.3343, 0.001, 0.0152], ["N", 0.1666, 0.1629, 0.0135], ["N", 0.3312, 0.4965, 0.0141], ["N", 0.496, 0.8308, 0.0133], ["N", 0.5011, 0.3338, 0.0146], ["N", 0.6681, 0.6696, 0.0121], ["N", 0.8319, 0.9958, 0.013], ["N", 0.6693, 0.1697, 0.0136], ["N", 0.8329, 0.5009, 0.0146], ["N", 0.0019, 0.8308, 0.0147], ["N", 0.996, 0.3303, 0.0141], ["Ga", 0.1669, 0.6662, 0.0565], ["Ga", 0.3337, 0.0006, 0.0569], ["Ga", 0.1671, 0.1661, 0.0563], ["Ga", 0.3331, 0.4996, 0.0565], ["Ga", 0.4995, 0.8328, 0.056], ["Ga", 0.5004, 0.3334, 0.0565], ["Ga", 0.6675, 0.6678, 0.0555], ["Ga", 0.8327, 0.9992, 0.0559], ["Ga", 0.6677, 0.1679, 0.0562], ["Ga", 0.8331, 0.5002, 0.0565], ["Ga", 0.9999, 0.8328, 0.0568], ["Ga", 0.9988, 0.3327, 0.0564], ["N", 0.0, 0.5, 0.0704], ["N", 0.1667, 0.8333, 0.0704], ["N", 0.0, 0.0, 0.0704], ["N", 0.1667, 0.3333, 0.0704], ["N", 0.3333, 0.6667, 0.0704], ["N", 0.3333, 0.1667, 0.0704], ["N", 0.5, 0.5, 0.0704], ["N", 0.6667, 0.8333, 0.0704], ["N", 0.5, 0.0, 0.0704], ["N", 0.6667, 0.3333, 0.0704], ["N", 0.8333, 0.6667, 0.0704], ["N", 0.8333, 0.1667, 0.0704], ["Ga", 0.0, 0.5, 0.1129], ["Ga", 0.1667, 0.8333, 0.1129], ["Ga", 0.0, 0.0, 0.1129], ["Ga", 0.1667, 0.3333, 0.1129], ["Ga", 0.3333, 0.6667, 0.1129], ["Ga", 0.3333, 0.1667, 0.1129], ["Ga", 0.5, 0.5, 0.1129], ["Ga", 0.6667, 0.8333, 0.1129], ["Ga", 0.5, 0.0, 0.1129], ["Ga", 0.6667, 0.3333, 0.1129], ["Ga", 0.8333, 0.6667, 0.1129], ["Ga", 0.8333, 0.1667, 0.1129], ["N", 0.1667, 0.6667, 0.1268], ["N", 0.3333, 1.0, 0.1268], ["N", 0.1667, 0.1667, 0.1268], ["N", 0.3333, 0.5, 0.1268], ["N", 0.5, 0.8333, 0.1268], ["N", 0.5, 0.3333, 0.1268], ["N", 0.6667, 0.6667, 0.1268], ["N", 0.8333, 1.0, 0.1268], ["N", 0.6667, 0.1667, 0.1268], ["N", 0.8333, 0.5, 0.1268], ["N", 0.0, 0.8333, 0.1268], ["N", 1.0, 0.3333, 0.1268], ["Ga", 0.1667, 0.6667, 0.1694], ["Ga", 0.3333, 1.0, 0.1694], ["Ga", 0.1667, 0.1667, 0.1694], ["Ga", 0.3333, 0.5, 0.1694], ["Ga", 0.5, 0.8333, 0.1694], ["Ga", 0.5, 0.3333, 0.1694], ["Ga", 0.6667, 0.6667, 0.1694], ["Ga", 0.8333, 1.0, 0.1694], ["Ga", 0.6667, 0.1667, 0.1694], ["Ga", 0.8333, 0.5, 0.1694], ["Ga", 0.0, 0.8333, 0.1694], ["Ga", 1.0, 0.3333, 0.1694], ["N", 0.0, 0.5, 0.1833], ["N", 0.1667, 0.8333, 0.1833], ["N", 0.0, 0.0, 0.1833], ["N", 0.1667, 0.3333, 0.1833], ["N", 0.3333, 0.6667, 0.1833], ["N", 0.3333, 0.1667, 0.1833], ["N", 0.5, 0.5, 0.1833], ["N", 0.6667, 0.8333, 0.1833], ["N", 0.5, 0.0, 0.1833], ["N", 0.6667, 0.3333, 0.1833], ["N", 0.8333, 0.6667, 0.1833], ["N", 0.8333, 0.1667, 0.1833], ["Ga", 0.0, 0.5, 0.2258], ["Ga", 0.1667, 0.8333, 0.2258], ["Ga", 0.0, 0.0, 0.2258], ["Ga", 0.1667, 0.3333, 0.2258], ["Ga", 0.3333, 0.6667, 0.2258], ["Ga", 0.3333, 0.1667, 0.2258], ["Ga", 0.5, 0.5, 0.2258], ["Ga", 0.6667, 0.8333, 0.2258], ["Ga", 0.5, 0.0, 0.2258], ["Ga", 0.6667, 0.3333, 0.2258], ["Ga", 0.8333, 0.6667, 0.2258], ["Ga", 0.8333, 0.1667, 0.2258], ["N", 0.1667, 0.6667, 0.2398], ["N", 0.3333, 1.0, 0.2398], ["N", 0.1667, 0.1667, 0.2398], ["N", 0.3333, 0.5, 0.2398], ["N", 0.5, 0.8333, 0.2398], ["N", 0.5, 0.3333, 0.2398], ["N", 0.6667, 0.6667, 0.2398], ["N", 0.8333, 1.0, 0.2398], ["N", 0.6667, 0.1667, 0.2398], ["N", 0.8333, 0.5, 0.2398], ["N", 0.0, 0.8333, 0.2398], ["N", 1.0, 0.3333, 0.2398], ["H", 0.3333, 1.0, 0.2619], ["H", 0.1667, 0.1667, 0.2619], ["H", 0.3333, 0.5, 0.2619], ["H", 0.5, 0.8333, 0.2619], ["H", 0.6667, 0.6667, 0.2619], ["H", 0.6667, 0.1667, 0.2619], ["H", 0.8333, 0.5, 0.2619], ["H", 0.0, 0.8333, 0.2619], ["H", 1.0, 0.3333, 0.2619], ["O", 0.0809, 0.1461, 0.7719], ["Ga", 0.3526, 0.7499, 0.6898], ["O", 0.3926, 0.6935, 0.8014], ["O", 0.895, 0.513, 0.8575], ["O", 0.8193, 0.1204, 0.9588], ["Ti", 0.5843, 0.3863, 0.7899], ["Ga", 0.819, 0.3199, 0.6682], ["O", 0.4818, 0.196, 0.9117], ["O", 0.3854, 0.085, 0.8602], ["O", 0.004, 0.9814, 0.9594], ["Ga", 0.7065, 0.17, 0.7799], ["Ga", 0.4648, 0.8503, 0.7767], ["Ti", 0.3697, 0.0315, 0.933], ["O", 0.8262, 0.8736, 0.7468], ["O", 0.9241, 0.5342, 0.7247], ["Ga", 0.0456, 0.2875, 0.7843], ["Ga", 0.6626, 0.9756, 0.6692], ["O", 0.3731, 0.1754, 0.6478], ["Ga", 0.2527, 0.1494, 0.7771], ["O", 0.1993, 0.5865, 0.7044], ["Ti", 0.828, 0.5084, 0.935], ["O", 0.4874, 0.4925, 0.8033], ["O", 0.8109, 0.729, 0.8062], ["O", 0.3025, 0.647, 0.6534], ["O", 0.5436, 0.8609, 0.6998], ["O", 0.989, 0.3176, 0.69], ["O", 0.1431, 0.3254, 0.651], ["O", 0.0099, 0.8904, 0.7026], ["O", 0.6618, 0.2093, 0.8532], ["O", 0.9815, 0.4766, 0.6504], ["Ga", 0.2821, 0.3223, 0.7287], ["O", 0.3121, 0.6191, 0.9588], ["O", 0.0053, 0.0244, 0.6501], ["O", 0.0104, 0.7705, 0.8484], ["O", 0.9292, 0.2927, 0.8613], ["O", 0.282, 0.475, 0.7461], ["O", 0.8811, 0.68, 0.9603], ["Ti", 0.4024, 0.0278, 0.8223], ["O", 0.996, 0.341, 0.7492], ["Ga", 0.1363, 0.4764, 0.9447], ["Ga", 0.6297, 0.997, 0.9378], ["O", 0.2195, 0.4045, 0.8033], ["O", 0.2467, 0.0118, 0.7988], ["O", 0.2952, 0.8786, 0.6951], ["Ga", 0.0856, 0.5385, 0.7386], ["O", 0.2041, 0.68, 0.8668], ["Ti", 0.8142, 0.338, 0.8374], ["O", 0.3705, 0.5751, 0.8517], ["O", 0.3722, 0.3579, 0.6945], ["O", 0.6644, 0.4942, 0.9148], ["Ga", 0.0109, 0.8637, 0.6644], ["Ga", 0.3873, 0.2341, 0.8784], ["O", 0.8292, 0.0506, 0.6962], ["Ga", 0.498, 0.3444, 0.939], ["Ti", 0.3837, 0.5474, 0.7788], ["Ti", 0.498, 0.3274, 0.6777], ["O", 0.4511, 0.9449, 0.9122], ["O", 0.0252, 0.8293, 0.7618], ["Ga", 0.3513, 0.0077, 0.7256], ["O", 0.8698, 0.2658, 0.8032], ["Ga", 0.672, 0.6721, 0.6664], ["O", 0.511, 0.0273, 0.9619], ["O", 0.8523, 0.3862, 0.9134], ["Ga", 0.8303, 0.7282, 0.7673], ["Ti", 0.8948, 0.2572, 0.8978], ["O", 0.1291, 0.635, 0.7717], ["Ga", 0.3467, 0.7347, 0.8398], ["Ti", 0.3483, 0.4255, 0.8361], ["Ti", 0.8304, 0.6418, 0.8359], ["Ti", 0.0145, 0.1666, 0.6771], ["Ga", 0.178, 0.8177, 0.7797], ["O", 0.5472, 0.5021, 0.6493], ["O", 0.1153, 0.4234, 0.9071], ["O", 0.4486, 0.1467, 0.698], ["Ti", 0.0258, 0.9711, 0.7362], ["O", 0.6633, 0.2976, 0.7633], ["O", 0.1725, 0.8857, 0.6476], ["O", 0.4815, 0.9192, 0.8484], ["O", 0.669, 0.6888, 0.7041], ["O", 0.7377, 0.4509, 0.8156], ["O", 0.5497, 0.0238, 0.7957], ["Ga", 0.5447, 0.0479, 0.8779], ["O", 0.7132, 0.0906, 0.9027], ["O", 0.4797, 0.2263, 0.8077], ["O", 0.7521, 0.2659, 0.7073], ["O", 0.7345, 0.6725, 0.8647], ["O", 0.5248, 0.7428, 0.7566], ["O", 0.6771, 0.3802, 0.9605], ["O", 0.6158, 0.8285, 0.957], ["O", 0.7066, 0.5444, 0.7583], ["O", 0.1908, 0.9695, 0.9156], ["O", 0.2253, 0.0565, 0.7399], ["O", 0.8055, 0.1515, 0.6494], ["Ti", 0.5904, 0.5576, 0.8863], ["O", 0.1236, 0.3084, 0.9614], ["Ga", 0.1365, 0.4813, 0.6698], ["O", 0.3481, 0.8936, 0.7547], ["Ga", 0.9873, 0.1308, 0.9463], ["O", 0.8483, 0.7122, 0.6498], ["O", 0.0028, 0.1596, 0.9074], ["O", 0.7459, 0.0828, 0.7508], ["O", 0.497, 0.4097, 0.8598], ["O", 0.23, 0.2674, 0.8601], ["Ga", 0.6519, 0.8106, 0.7265], ["Ga", 0.3623, 0.0172, 0.6657], ["Ga", 0.4845, 0.6472, 0.943], ["O", 0.6707, 0.3237, 0.6505], ["O", 0.1935, 0.857, 0.962], ["O", 0.3503, 0.3268, 0.9109], ["O", 0.3871, 0.3139, 0.7605], ["O", 0.9971, 0.501, 0.9606], ["O", 0.0995, 0.1734, 0.7116], ["O", 0.5154, 0.6476, 0.9052], ["Ga", 0.1857, 0.3084, 0.8963], ["O", 0.4926, 0.497, 0.9604], ["O", 0.6646, 0.828, 0.6486], ["Ti", 0.0449, 0.6689, 0.8738], ["O", 0.5027, 0.9836, 0.6497], ["Ti", 0.858, 0.2001, 0.7233], ["Ti", 0.0542, 0.8418, 0.9387], ["Ti", 0.7446, 0.4343, 0.7315], ["O", 0.648, 0.4347, 0.7001], ["O", 0.3715, 0.177, 0.9609], ["O", 0.2802, 0.8343, 0.8147], ["O", 0.9879, 0.6834, 0.9132]]}, "definitions": "The barrier for holes is the channel's valence edge less the insulator's, and that for electrons is the insulator's conduction edge less the channel's. By our own rule, the glass's valence edge passes over one filled level for every 20 anions, which in oxides usually puts it 0.2 to 0.7 eV under the highest, and with nitrogen can put it further. Its conduction edge passes over up to as many empty levels that are spread over fewer than ten atoms.", "run_times": ["r²SCAN and HSE06 on the channel's crystal (4 atoms): 11 s on 16 vCPUs (Intel Xeon).", "melt, quench and vibrations of the glass with PET-MAD, 6 runs (116 atoms): 2,229 to 3,043 s each on 4 vCPUs (AMD EPYC).", "r²SCAN relaxation of the glass in the DFT code, 6 runs (116 atoms): 221 to 448 s each on 16 vCPUs (AMD EPYC).", "levels of the glass in the DFT code, once with HSE06 and twice with dielectric-dependent PBE0, 6 runs (116 atoms): 527 to 951 s each on 16 vCPUs (AMD EPYC, Intel Xeon).", "melt and quench of the insulator on the channel with PET-MAD, 10 runs (293 atoms): 1,078 to 2,551 s each on 16 vCPUs (AMD EPYC, Intel Xeon).", "r²SCAN relaxation of the stack in the DFT code, 10 runs (383 atoms): 368 to 882 s each on 16 vCPUs (AMD EPYC, Intel Xeon)."]}